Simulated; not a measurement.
{"defect": "Si in place of Ga", "place": "1.8 Å into the amorphous InGaZnO₄ from interface 2, amorphous InGaZnO₄ over amorphous SiO₂", "stack": "amorphous SiO₂ on amorphous InGaZnO₄", "series": ["Si on the Ga site of amorphous InGaZnO₄ in a stack of amorphous SiO₂ on amorphous InGaZnO₄, by its depth at interface 2, amorphous InGaZnO₄ over amorphous SiO₂"], "model": "The clean cell has 245 atoms and is 11.0 × 11.0 Å in the plane. It repeats 14 Å of amorphous InGaZnO₄ and 12 Å of amorphous SiO₂, with no vacuum. The periodic stack has 14 Å of amorphous InGaZnO₄ and 12 Å of amorphous SiO₂, with two abrupt interfaces and no hydrogen. Both glasses were melted and quenched together, with walls to keep their cations from mixing, on the learned potential NEP89, and then annealed on the learned potential PET-MAD, while a restraint kept the layers from polarising along the normal. This one was chosen from 8 that r²SCAN relaxed, by their energies, gaps, built-in fields and odd coordinations. r²SCAN aged it by keeping whichever of 644 local disturbances lowered it, and relaxed its atoms and its period at a fixed area. The disorder of so small a cell leaves a built-in field of about 0.6 V/nm in the amorphous SiO₂, in r²SCAN. It is one model of many possible local structures.", "method": "Plane-wave PAW DFT in our DFT code, with waves that fade out about a cutoff of 510 eV and end at 561, the one k-point (¼, ¼, ¼) and 0.01 eV of Gaussian smearing. The meta-GGA r²SCAN and the screened hybrid HSE06 each relaxed all the atoms, at a fixed lattice. The learned potential PET-MAD, which knows no charge, relaxed 40 starts near this site and proposed 14 forms. Rough neutral single points, and then the relaxed states' orbitals, suggested which charges could be stable with the Fermi level between about -0.2 and 2.9 eV on HSE06's scale below. No charge past ±4 was tried, nor past ±2 in a cell that differs from the clean one only by an O atom or an added H. r²SCAN relaxed the likeliest forms, and some that were built by rule, with the charge +1 or 0. In each charge that it held, it also relaxed any new form among the lowest two that another learned potential found from those forms and 32 or more distortions. That search had two rounds, whose starts and forms are counted together, repeats included. The second had more and other distortions, and handed up to twice as many forms to r²SCAN. HSE06 relaxed the lowest of them and further starts, with the charge +1 or 0. Each charge's lowest state was then solved again, in every functional, with a free spin and a search for lower electronic states. A charge counts only if it stays at the defect. Its periodic images are removed by this study's own solution of Komsa and Pasquarello's model, with a Gaussian charge and a fitted dipole between layers of calculated permittivity, lined up at the far atoms. As a check, HSE06 relaxed each state again in a cell of twice the area, without that search. A layer's band edges are calculated apart, in the same functional on a k-mesh, and lined up by the potential at its inner atoms. They are the bulk material's, and lack a thin layer's confinement, though a monolayer's are those of the lone sheet. A crystal's have r²SCAN's shift from spin–orbit coupling, which nothing else has, and a glass's lie in the tails of its bands. No energy has vibrations or temperature.", "known_errors": "Against 10 measured levels of dangling bonds at Si and SiC under SiO₂, HSE06 was 0.58 eV off on average (28% of the gap). That failed our check, as it did no better between like cases than predicting no change. On Si its +1/0 levels were on average 0.31 eV too low (28%), and its 0/−1 levels 0.13 eV too high (12%). On SiC those of a C adatom over a second-layer C, which may not be the measured centre, were 2.01 eV too high (62%). Against 46 measured levels of main-group defects in bulk crystals, placed in the middle of such stacks' channels, HSE06 gave a value for 43, and was 0.13 eV off on average (7% of the gap). That missed our marks, but beat predicting no change between like cases. Against 24 measured levels of transition metals placed likewise, HSE06 was 0.18 eV off on average (13% of the gap). That passed our check. Against 9 measured levels in insulators, which are less surely assigned, HSE06 gave a value for 7, and was 0.54 eV off on average (8% of the insulator's calculated gap), mostly too low. That missed our marks, but beat predicting no change between like cases. Against 36 measured valence offsets at insulators, HSE06 was 0.73 eV off on average (36% of their size), mostly too low. That missed our marks, but beat predicting no change between like cases. HSE06's isotropic hyperfine couplings were a median of 22% from 9 measured ones. That missed our marks, but beat predicting no change between like cases. This stack's HSE06 barrier for holes from amorphous InGaZnO₄ into amorphous SiO₂, as a mean over its interfaces, is 0.81 eV (51%) under one laboratory's measurement. A 4×4 k-mesh moved r²SCAN's formation energies of seven defects by up to 0.03 eV (about 1%) in a stack on Si that is 12 Å wide, and a Si vacancy's by 0.18 eV (about 5%) in one of 11 Å. The search for forms had one round unless the method says two, and it can miss a lower one, above all in a glass. After one round, a harder search put some charge over 0.1 eV lower in r²SCAN in 18 of 70 random defects, by 0.55 eV on average (19% of those formation energies) and up to 1.3. After two, a third round did so in 8 of 50 others, by 0.47 eV on average (23% of those formation energies) and up to 1.0. A state with fewer than two unpaired electrons had our DFT code's light search for lower electronic states, and its standard one lowered none of 180 such states. In 139 defects, VASP's r²SCAN levels on the same structures differed by 0.02 eV on average (0.8% of the first layer's HSE06 gap).", "notes": ["In HSE06's charge +1 the atoms that have moved or rebonded reach nearly or right across the cell, so that form may need its own periodic images. ", "None of the other charges that were tried gave HSE06 a deep level in that range. This cell can't show a shallow level."], "conventions": "Edges, levels and orbitals count from each functional's own valence edge of amorphous InGaZnO₄, where that layer comes nearest to the defect. A formation energy has the Fermi level there, and exchanges atoms with Si and α-Ga. A solid element has its r²SCAN structure, a dense k-mesh, and no spin unless it's Cr, Mn, Fe, Co or Ni. A hybrid's energy for a metal is a doubtful zero, as the program often warned there of an unstable state, and its search lowered Co and Ni by 0.1 to 0.3 eV an atom. Atoms keep their numbers in the clean stack. The near atoms' places count from the defect's centre, with z across the layers. Each is at its periodic image nearest that, so a bond may cross the cell's edge. An IAO charge is an atom's charge in our DFT code's intrinsic atomic orbitals.", "the_site_in_the_clean_stack_in_HSE06": {"atoms": [{"atom": "Ga6", "bonds_angstrom": ["O 1.951", "O 1.955", "O 1.960", "O 2.030", "O 2.104"], "iao_charge": 1.11}]}, "band_edges_eV": {"HSE06": {"amorphous InGaZnO₄": {"valence": 0.0, "conduction": 2.62}, "amorphous SiO₂": {"valence": -1.16, "conduction": 6.31}}, "HISS": {"amorphous InGaZnO₄": {"valence": 0.0, "conduction": 3.55}, "amorphous SiO₂": {"valence": -1.33, "conduction": 7.21}}, "TASK": {"amorphous InGaZnO₄": {"valence": 0.0, "conduction": 2.47}, "amorphous SiO₂": {"valence": -1.39, "conduction": 7.11}}, "r²SCAN": {"amorphous InGaZnO₄": {"valence": 0.0, "conduction": 1.51}, "amorphous SiO₂": {"valence": -1.18, "conduction": 5.18}}}, "lowest held charges as the Fermi level rises through the gap of amorphous InGaZnO₄": {"HSE06": ["+1"], "HISS": ["+1"], "TASK": ["+1"], "r²SCAN": ["+1"]}, "charge_states": [{"charge": "+1", "formation_energy_eV": {"HSE06": -4.04, "HISS": -4.78, "r²SCAN": -3.14}, "in_HSE06": {"net_spin_moment_mu_B": 0, "atoms": [{"atom": "Si246", "bonds_angstrom": {"O115": 1.624, "O81": 1.626, "O204": 1.662, "O198": 1.696}, "bond_angles_degrees": [101.2, 105.1, 106.2, 109.5, 110.0, 123.1], "iao_charge": 1.75}, {"atom": "Ga12", "bonds_angstrom": {"O122": 1.811, "O201": 1.821, "O140": 1.844, "O115": 1.867}, "bond_angles_degrees": [103.8, 104.3, 107.9, 108.1, 113.4, 118.5], "iao_charge": 1.03, "iao_charge_in_the_clean_stack": 1.01}, {"atom": "O111", "bonds_angstrom": {"Ga10": 1.809, "In31": 2.09, "In33": 2.098}, "bond_angles_degrees": [116.4, 119.8, 119.8], "iao_charge": -0.81, "iao_charge_in_the_clean_stack": -0.79}, {"atom": "In23", "bonds_angstrom": {"O75": 1.996, "O98": 2.067, "O92": 2.095, "O88": 2.188}, "bond_angles_degrees": [94.9, 99.4, 99.9, 109.5, 115.4, 132.4], "iao_charge": 1.22, "iao_charge_in_the_clean_stack": 1.25}, {"atom": "O81", "bonds_angstrom": {"Si246": 1.626, "Si156": 1.652}, "bond_angles_degrees": [146.5], "iao_charge": -0.91, "iao_charge_in_the_clean_stack": -0.86}, {"atom": "In29", "bonds_angstrom": {"O213": 2.004, "O218": 2.052, "O122": 2.117, "O222": 2.146, "O119": 2.215}, "iao_charge": 1.28, "iao_charge_in_the_clean_stack": 1.27}, {"atom": "O115", "bonds_angstrom": {"Si246": 1.624, "Ga12": 1.867}, "bond_angles_degrees": [118.8], "iao_charge": -0.86, "iao_charge_in_the_clean_stack": -0.79}, {"atom": "In33", "bonds_angstrom": {"O125": 2.05, "O218": 2.072, "O111": 2.098, "O192": 2.098, "O232": 2.142}, "iao_charge": 1.22, "iao_charge_in_the_clean_stack": 1.21}], "new_bonds_angstrom": {"In23–O88": 2.19, "Zn51–O92": 2.08, "O81–Si246": 1.63, "O115–Si246": 1.62, "O198–Si246": 1.7, "O204–Si246": 1.66}, "broken_bonds_angstrom": {"Ga12–O111": 3.15, "In23–O81": 3.02, "In29–O115": 2.78, "In33–O115": 3.08, "In35–O119": 2.76, "Zn42–O198": 2.37, "Zn50–O114": 2.49, "Zn51–O122": 3.05, "Zn60–O88": 2.42}, "largest_move_of_a_host_atom_angstrom": {"within 5 Å": 1.06, "beyond": 0.45}, "included_correction_for_periodic_images_eV": 0.01, "near_atoms_angstrom": {"Si246": [0.0, 0.0, 0.0], "O115": [0.54, 1.17, 0.99], "O81": [-1.41, 0.45, -0.67], "O204": [-0.4, -1.19, 1.09], "O198": [0.97, -0.74, -1.17], "Ga12": [2.22, 0.96, 1.79], "Zn42": [-0.19, -2.81, -1.16], "O213": [1.92, 2.24, -1.04], "Si156": [-2.17, 1.49, -1.71], "In38": [-1.36, -0.35, 2.81], "O201": [3.07, -0.26, 0.74], "O75": [-2.08, -2.38, -0.9], "Si170": [2.18, -0.69, -2.38], "Zn55": [0.47, -2.72, 2.14], "O98": [-3.17, -0.03, 1.77], "O211": [-1.81, 2.96, -1.3], "O195": [-1.73, 0.9, -3.15], "In23": [-3.35, -1.59, 0.42], "In29": [1.64, 3.65, 0.37], "O125": [-0.87, 1.34, 3.76], "O122": [3.01, 2.56, 1.56], "O140": [2.28, 0.54, 3.59], "In33": [-0.73, 3.2, 2.92], "O218": [-0.1, 4.27, 1.26], "O232": [-2.81, 3.33, 2.42], "O111": [1.23, 3.29, 3.66], "O92": [-5.1, -0.99, -0.56], "O88": [-4.2, -2.99, 1.87], "O222": [1.71, 5.17, -1.14], "In31": [1.68, 2.03, 5.27], "O119": [2.58, 5.2, 1.63], "Ga10": [2.24, 4.77, 3.38], "O192": [-1.34, 4.41, 4.53]}}, "higher_forms_without_the_electronic_search": {"r²SCAN": [{"eV_higher": 0.14, "net_spin_moment_mu_B": 0, "new_bonds_angstrom": {"O115–Si246": 1.68, "O198–Si246": 1.69, "O201–Si246": 1.64, "O204–Si246": 1.66}, "broken_bonds_angstrom": {"Ga12–O201": 2.36, "In33–O115": 2.86, "Zn42–O198": 2.32}}, {"eV_higher": 0.29, "net_spin_moment_mu_B": 0, "new_bonds_angstrom": {"O81–Si246": 1.88, "O115–Si246": 1.75, "O198–Si246": 1.8, "O201–Si246": 1.75, "O204–Si246": 1.7}, "broken_bonds_angstrom": {"In27–O225": 2.81, "Zn51–O201": 2.81}}, {"eV_higher": 0.49, "net_spin_moment_mu_B": 0, "new_bonds_angstrom": {"In23–O88": 2.21, "In23–O204": 2.16, "Zn51–O92": 2.04, "O81–Si246": 1.62, "O115–Si246": 1.62, "O198–Si246": 1.67, "O213–Si246": 1.72}, "broken_bonds_angstrom": {"Ga12–O111": 3.2, "In23–O81": 3.45, "In29–O115": 3.05, "In33–O115": 3.36, "In35–O119": 2.79, "Zn42–O198": 2.57, "Zn51–O122": 3.14, "Zn60–O88": 2.45}}, {"eV_higher": 0.62, "net_spin_moment_mu_B": 0, "new_bonds_angstrom": {"In23–O88": 2.34, "O81–Si246": 1.64, "O115–Si246": 1.68, "O201–Si246": 1.67, "O204–Si246": 1.67}, "broken_bonds_angstrom": {"In23–O81": 3.04, "In27–O225": 3.21, "Zn51–O201": 3.19, "Zn59–O90": 2.56}}]}}], "to_add_to_HSE06's_formation_energies_eV": {"with Si from amorphous SiO₂ that is in equilibrium with the element O": 8.58}, "charges_tried_and_not_held": {"HSE06": {"0": "an electron lay in the stack's own empty states, wholly or in part"}, "r²SCAN": {"0": "an electron lay in the stack's own empty states, wholly or in part"}}, "agreement_of_the_functionals": {"formation_energies_of_one_sign": "1 of 1"}, "run_times": ["r²SCAN relaxation in our DFT code, 10 runs (245 atoms): 97 to 341 s each on 16 vCPUs (AMD EPYC, AMD EPYC 9755, Intel Xeon).", "search of the defect's forms with the learned potential PET-MAD, 2 runs (245 atoms): 253 to 302 s each on 16 vCPUs (AMD EPYC).", "r²SCAN single point with a search for lower states in our DFT code, 2 runs (245 atoms): 126 to 170 s each on 16 vCPUs (AMD EPYC).", "r²SCAN rough single points on the proposed forms in our DFT code, 3 runs (245 atoms): 94 to 133 s each on 16 vCPUs (AMD EPYC, Intel Xeon).", "relaxations with a learned potential, and not DFT, 2 runs (245 atoms): 11 to 15 s each on one shared H100.", "HSE06 relaxation in our DFT code (245 atoms): 22 s on one H200.", "HSE06 single point with a search for lower states in our DFT code (245 atoms): 39 s on one H200.", "HSE06 relaxation in our DFT code, 3 runs (245 atoms): 492 to 2,159 s each on 16 vCPUs (AMD EPYC, Intel Xeon, Intel Xeon 6975P-C).", "HSE06 single point with a search for lower states in our DFT code (245 atoms): 866 s on 32 vCPUs (Intel Xeon).", "HISS single point with a search for lower states in our DFT code (245 atoms): 1,894 s on 32 vCPUs (Intel Xeon).", "HISS single point with a search for lower states in our DFT code (245 atoms): 61 s on one H200.", "TASK single point with a search for lower states in our DFT code, 2 runs (245 atoms): 119 to 238 s each on 16 vCPUs (AMD EPYC, Intel Xeon 6975P-C).", "HSE06 relaxation in our DFT code, 2 runs (490 atoms): 27 to 41 s each on one H100."]}